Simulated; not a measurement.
{"material": "amorphous Y₀.₉Ga₀.₁O₁.₅ on Si", "family": "amorphous insulators on silicon, germanium and other cubic channels", "design": {"channel": "Si", "host": "Y", "guest": "Ga", "share": 0.1, "nitrogen": 0}, "what": "one periodic stack of amorphous Y₀.₉Ga₀.₁O₁.₅ and Si(001), with two interfaces", "formula": "Ga4Y40O82Si88", "method": "A stack is periodic, with two abrupt interfaces on Si(001), and has no native oxide, interlayer, hydrogen or fixed charge. The insulator has just enough extra anions to take the electrons of the faces' cut bonds. The insulator was melted and quenched between the faces by the learned potential PET-MAD, with every mass set to 25 u, under restraints that keep the channel whole, its back bonds free of anions, the anions apart and the film unpolarised. Then r²SCAN relaxed it for up to about eight steps at one k-point, with the channel's inner planes held, and lined up the two sides by the potentials at their atoms. The insulator's edges are medians over 6 cells of the glass alone, which PET-MAD quenched and r²SCAN relaxed. They are from PBE0 with 1/ε∞ of exact exchange, in one snapshot of PET-MAD's zero-point and 300 K vibrations. The channel's edges are HSE06's at r²SCAN's lattice, with the valence edge raised as spin–orbit coupling raises r²SCAN's. The code is our DFT code, but for the channel's lattice and spin–orbit shift and the glass's ε∞, which are VASP's.", "check_against_measurements": {"summary": "This method failed its check, against internal photoemission from one group on 12 channels and photoemission from seven groups on silicon. Between channels, a change in the insulator's conduction edge over the channel's valence edge was 0.68 eV off (root mean square), where 0.5 was allowed and predicting no change gives 0.70. A change of insulator was 0.69 eV off for electrons, against 0.64, and 0.87 for holes, against 0.92. Without silica, both were about twice as far off as predicting no change. Against internal photoemission, the conduction edges of insulators other than silica lay 0.5 eV too low on silicon, on average, and 0.5 eV too high on germanium. Barriers for holes were 0.7 eV too high on average, and Al₂O₃'s and HfO₂'s on silicon 0.9 to 2.3 eV too high. Nine of the alloy channels weren't compared, SiGe among them. The channel's gap, which the barrier for electrons subtracts, is unchecked, as are the density, the permittivity and the bonds.", "properties": {}}, "caveats": ["The potential feels no long-range field, and it sets where the ions near the interface end up, and so the interface's dipole. Melting eight pairs again in r²SCAN moved their mean barriers by up to 0.7 eV, and the standard errors leave that out.", "A stack has a gap if r²SCAN gives it over 0.3 eV at its one k-point. The others are averaged in, and the mean is unsound if they are the majority.", "By our own rule, a cell is partly crystallised if its cations' strongest Bragg peak is over half a perfect crystal's. Glassy ones have 0.15 to 0.4 of it, and some lie between.", "The hybrid's gaps of these glasses can miss those of real films by about 2 eV either way. Silica's is 9.9 eV against a measured 8.9 (Afanas'ev and Stesmans, 2000)."], "against_photoemission": "This very pair wasn't compared. In the check's Y₂O₃ on Si, the insulator's conduction edge over the channel's valence edge is 0.13 eV below the median of 2 series of measurements (whose values span 0.4 eV), and the barrier for holes is 0.14 eV below the median of 2 series of measurements (whose values span 0.8 eV). This design may miss by another amount.", "this_stack": {"electron_barrier_ev": 1.766, "hole_barrier_ev": 2.791, "r2scan_gap_at_one_k_point_ev": 1.237}, "mean_of_all_stacks": {"electron_barrier_ev": 1.651, "hole_barrier_ev": 2.909, "percent_with_a_gap": 100.0}, "partly_crystallised": false, "strongest_bragg_peak_of_the_cations": 0.269, "mean_atom_of_the_channel_faces": {"bonds_to_insulator_anions": 2.0, "bonds_to_insulator_cations": 0.0, "bonds_along_the_face": 0.0, "share_with_under_four_bonds": 0.0}, "largest_force_left_ev_angstrom": 0.043, "quench_ps": 13.8, "structure_from_learned_potential": {"lattice_angstrom": [[10.88, 0.0, 0.0], [0.0, 10.88, 0.0], [0.0, 0.0, 31.909]], "sites_fractional": [["Si", 0.0234, 0.0208, 0.4187], ["Si", 0.2389, 0.2262, 0.4261], ["Si", 0.981, 0.4886, 0.4223], ["Si", 0.2718, 0.7762, 0.4282], ["Si", 0.4769, 0.9861, 0.4256], ["Si", 0.7735, 0.282, 0.4308], ["Si", 0.5231, 0.5201, 0.4306], ["Si", 0.737, 0.7245, 0.43], ["Si", 0.1299, 0.3753, 0.3853], ["Si", 0.3741, 0.1221, 0.3807], ["Si", 0.1311, 0.8732, 0.3813], ["Si", 0.3797, 0.6279, 0.3873], ["Si", 0.6266, 0.3778, 0.3862], ["Si", 0.8713, 0.1339, 0.3851], ["Si", 0.6278, 0.8738, 0.3883], ["Si", 0.8698, 0.6256, 0.3816], ["Si", 0.0016, 0.253, 0.3415], ["Si", 0.2507, 0.9997, 0.3386], ["Si", 0.9996, 0.7499, 0.3408], ["Si", 0.2538, 0.5026, 0.3431], ["Si", 0.5021, 0.2524, 0.3419], ["Si", 0.7494, 0.0003, 0.3435], ["Si", 0.5035, 0.7516, 0.3427], ["Si", 0.7467, 0.4989, 0.3402], ["Si", 0.125, 0.125, 0.2983], ["Si", 0.375, 0.375, 0.2983], ["Si", 0.125, 0.625, 0.2983], ["Si", 0.375, 0.875, 0.2983], ["Si", 0.625, 0.125, 0.2983], ["Si", 0.875, 0.375, 0.2983], ["Si", 0.625, 0.625, 0.2983], ["Si", 0.875, 0.875, 0.2983], ["Si", 0.0, 0.0, 0.2557], ["Si", 0.25, 0.25, 0.2557], ["Si", 0.0, 0.5, 0.2557], ["Si", 0.25, 0.75, 0.2557], ["Si", 0.5, 0.0, 0.2557], ["Si", 0.75, 0.25, 0.2557], ["Si", 0.5, 0.5, 0.2557], ["Si", 0.75, 0.75, 0.2557], ["Si", 0.125, 0.375, 0.2131], ["Si", 0.375, 0.125, 0.2131], ["Si", 0.125, 0.875, 0.2131], ["Si", 0.375, 0.625, 0.2131], ["Si", 0.625, 0.375, 0.2131], ["Si", 0.875, 0.125, 0.2131], ["Si", 0.625, 0.875, 0.2131], ["Si", 0.875, 0.625, 0.2131], ["Si", 0.0, 0.25, 0.1705], ["Si", 0.25, 0.0, 0.1705], ["Si", 0.0, 0.75, 0.1705], ["Si", 0.25, 0.5, 0.1705], ["Si", 0.5, 0.25, 0.1705], ["Si", 0.75, 0.0, 0.1705], ["Si", 0.5, 0.75, 0.1705], ["Si", 0.75, 0.5, 0.1705], ["Si", 0.125, 0.125, 0.1279], ["Si", 0.375, 0.375, 0.1279], ["Si", 0.125, 0.625, 0.1279], ["Si", 0.375, 0.875, 0.1279], ["Si", 0.625, 0.125, 0.1279], ["Si", 0.875, 0.375, 0.1279], ["Si", 0.625, 0.625, 0.1279], ["Si", 0.875, 0.875, 0.1279], ["Si", 0.0039, 0.9989, 0.0856], ["Si", 0.2474, 0.2489, 0.0853], ["Si", 0.9964, 0.5086, 0.0842], ["Si", 0.2557, 0.7396, 0.0843], ["Si", 0.5011, 0.0016, 0.0836], ["Si", 0.7489, 0.2477, 0.0845], ["Si", 0.5007, 0.5009, 0.0832], ["Si", 0.7488, 0.75, 0.0822], ["Si", 0.1282, 0.3845, 0.0446], ["Si", 0.3648, 0.1192, 0.0418], ["Si", 0.1253, 0.8636, 0.0455], ["Si", 0.379, 0.621, 0.0358], ["Si", 0.6188, 0.3677, 0.0411], ["Si", 0.8852, 0.1289, 0.0426], ["Si", 0.6264, 0.8799, 0.0381], ["Si", 0.8731, 0.6273, 0.0366], ["Si", 0.9899, 0.2825, 0.0019], ["Si", 0.2571, 0.9684, 0.0012], ["Si", 0.9912, 0.7749, 0.9959], ["Si", 0.2674, 0.4692, 0.9954], ["Si", 0.4713, 0.2558, 0.9987], ["Si", 0.7853, 0.9884, 0.9985], ["Si", 0.4819, 0.7733, 0.9936], ["Si", 0.7637, 0.4712, 0.9984], ["Y", 0.3222, 0.5882, 0.5141], ["O", 0.494, 0.9918, 0.8016], ["Y", 0.1044, 0.6514, 0.6027], ["O", 0.2209, 0.1257, 0.5561], ["Y", 0.8168, 0.7352, 0.6643], ["O", 0.1897, 0.4607, 0.542], ["O", 0.3835, 0.4718, 0.6947], ["Ga", 0.4181, 0.7625, 0.5822], ["O", 0.2363, 0.7138, 0.8761], ["O", 0.7602, 0.1154, 0.7418], ["O", 0.3208, 0.8624, 0.7032], ["O", 0.871, 0.3667, 0.9864], ["Y", 0.6592, 0.0971, 0.808], ["Y", 0.5031, 0.4144, 0.8351], ["Y", 0.1173, 0.8508, 0.6888], ["Y", 0.8219, 0.9137, 0.7434], ["Y", 0.2052, 0.9019, 0.9013], ["O", 0.8704, 0.2239, 0.8952], ["Y", 0.9338, 0.612, 0.764], ["O", 0.407, 0.932, 0.8893], ["O", 0.0206, 0.9333, 0.5443], ["O", 0.6038, 0.1135, 0.8755], ["Y", 0.9739, 0.0822, 0.9264], ["O", 0.2165, 0.7277, 0.473], ["O", 0.8955, 0.8906, 0.9834], ["O", 0.0251, 0.5619, 0.4638], ["O", 0.82, 0.1376, 0.6019], ["Y", 0.3801, 0.1083, 0.8511], ["O", 0.0019, 0.2425, 0.8139], ["O", 0.8574, 0.3185, 0.6893], ["O", 0.7866, 0.7419, 0.7892], ["O", 0.4882, 0.7062, 0.631], ["Y", 0.9011, 0.2656, 0.7554], ["O", 0.3902, 0.92, 0.6016], ["Y", 0.898, 0.3902, 0.854], ["O", 0.0623, 0.24, 0.9598], ["O", 0.5328, 0.1872, 0.9594], ["O", 0.2537, 0.1662, 0.8004], ["Y", 0.0455, 0.4516, 0.682], ["O", 0.3713, 0.8777, 0.9828], ["Ga", 0.7399, 0.4418, 0.6909], ["O", 0.8834, 0.3837, 0.4413], ["O", 0.8457, 0.9541, 0.6707], ["Y", 0.4934, 0.8765, 0.6687], ["O", 0.1375, 0.3195, 0.6444], ["O", 0.4682, 0.4645, 0.4745], ["O", 0.4207, 0.3891, 0.5969], ["O", 0.09, 0.3024, 0.7312], ["O", 0.6853, 0.4112, 0.873], ["O", 0.9842, 0.9612, 0.4629], ["Y", 0.5128, 0.2015, 0.617], ["Y", 0.5003, 0.5064, 0.6431], ["O", 0.0098, 0.9344, 0.8798], ["Y", 0.0807, 0.098, 0.5102], ["O", 0.8633, 0.9861, 0.8075], ["O", 0.3266, 0.1615, 0.6302], ["O", 0.6261, 0.4952, 0.7306], ["Ga", 0.2618, 0.0281, 0.6014], ["Y", 0.2934, 0.6036, 0.733], ["O", 0.9697, 0.2541, 0.5255], ["O", 0.1203, 0.5416, 0.7602], ["O", 0.701, 0.5002, 0.9539], ["O", 0.0578, 0.7367, 0.9528], ["Y", 0.9483, 0.9739, 0.6072], ["Y", 0.8606, 0.8225, 0.8499], ["Y", 0.6102, 0.6675, 0.7645], ["O", 0.7834, 0.4633, 0.5468], ["O", 0.9889, 0.6484, 0.5442], ["Y", 0.095, 0.6035, 0.9023], ["O", 0.2453, 0.9271, 0.8236], ["Y", 0.2383, 0.3137, 0.5887], ["O", 0.8708, 0.5643, 0.7017], ["Y", 0.2128, 0.306, 0.9121], ["Y", 0.9986, 0.459, 0.5226], ["O", 0.4992, 0.6892, 0.5364], ["Y", 0.7754, 0.2483, 0.5469], ["Y", 0.6762, 0.6178, 0.898], ["O", 0.8012, 0.7515, 0.4759], ["O", 0.4186, 0.7228, 0.7715], ["Y", 0.3233, 0.9966, 0.759], ["O", 0.5211, 0.0647, 0.4649], ["O", 0.2997, 0.2544, 0.4708], ["O", 0.367, 0.1612, 0.7201], ["O", 0.1615, 0.6325, 0.673], ["O", 0.6011, 0.3137, 0.6681], ["O", 0.1713, 0.0016, 0.9614], ["O", 0.1247, 0.0136, 0.7351], ["Y", 0.3951, 0.779, 0.8375], ["O", 0.974, 0.4971, 0.6139], ["O", 0.9914, 0.7885, 0.6321], ["Y", 0.5844, 0.9505, 0.9197], ["O", 0.1767, 0.1187, 0.8846], ["O", 0.6598, 0.7956, 0.71], ["O", 0.2008, 0.4934, 0.9504], ["O", 0.5417, 0.6211, 0.8441], ["O", 0.3745, 0.8815, 0.4395], ["O", 0.5762, 0.2172, 0.551], ["Y", 0.1786, 0.355, 0.7946], ["Y", 0.4787, 0.3263, 0.7329], ["O", 0.5697, 0.2682, 0.7941], ["O", 0.3779, 0.3063, 0.8734], ["O", 0.2688, 0.6992, 0.5675], ["O", 0.7087, 0.5311, 0.6416], ["O", 0.7104, 0.2526, 0.4758], ["O", 0.7573, 0.0517, 0.9525], ["O", 0.8612, 0.4364, 0.7883], ["O", 0.105, 0.4216, 0.868], ["O", 0.5497, 0.7467, 0.9493], ["O", 0.632, 0.6202, 0.4466], ["Ga", 0.821, 0.5434, 0.598], ["O", 0.3656, 0.4388, 0.7812], ["Y", 0.6928, 0.6536, 0.5277], ["Y", 0.6852, 0.2554, 0.9176], ["Y", 0.1912, 0.1696, 0.6882], ["O", 0.7649, 0.7046, 0.5877], ["O", 0.1257, 0.1251, 0.4375], ["Y", 0.0098, 0.7783, 0.4961], ["Y", 0.501, 0.2447, 0.4901], ["Y", 0.0806, 0.0572, 0.8199], ["O", 0.129, 0.0071, 0.6386], ["Y", 0.7532, 0.137, 0.6702], ["O", 0.8947, 0.6156, 0.8733], ["O", 0.9599, 0.784, 0.7248], ["O", 0.6979, 0.8254, 0.8848], ["O", 0.5838, 0.0465, 0.6535], ["O", 0.3621, 0.3534, 0.9808]]}, "structure_after_r2scan": {"lattice_angstrom": [[10.88, 0.0, 0.0], [0.0, 10.88, 0.0], [0.0, 0.0, 31.909]], "sites_fractional": [["Si", 0.0237, 0.0201, 0.4194], ["Si", 0.2379, 0.2258, 0.4264], ["Si", 0.9807, 0.4884, 0.4227], ["Si", 0.2718, 0.7769, 0.4289], ["Si", 0.4759, 0.986, 0.4263], ["Si", 0.7735, 0.2828, 0.4314], ["Si", 0.5212, 0.5206, 0.4312], ["Si", 0.7358, 0.7234, 0.4303], ["Si", 0.1291, 0.375, 0.3858], ["Si", 0.3733, 0.1216, 0.3812], ["Si", 0.131, 0.8731, 0.3818], ["Si", 0.3784, 0.6283, 0.3878], ["Si", 0.6259, 0.378, 0.3868], ["Si", 0.8715, 0.1335, 0.3859], ["Si", 0.6275, 0.8741, 0.3891], ["Si", 0.8696, 0.6255, 0.3821], ["Si", 0.0012, 0.2525, 0.3417], ["Si", 0.2505, 0.9993, 0.3386], ["Si", 0.9996, 0.7499, 0.3409], ["Si", 0.2531, 0.5022, 0.3431], ["Si", 0.5016, 0.2517, 0.342], ["Si", 0.7495, 0.0003, 0.3435], ["Si", 0.5034, 0.7517, 0.3429], ["Si", 0.7464, 0.4987, 0.3403], ["Si", 0.125, 0.125, 0.2983], ["Si", 0.375, 0.375, 0.2983], ["Si", 0.125, 0.625, 0.2983], ["Si", 0.375, 0.875, 0.2983], ["Si", 0.625, 0.125, 0.2983], ["Si", 0.875, 0.375, 0.2983], ["Si", 0.625, 0.625, 0.2983], ["Si", 0.875, 0.875, 0.2983], ["Si", 0.0, 0.0, 0.2557], ["Si", 0.25, 0.25, 0.2557], ["Si", 0.0, 0.5, 0.2557], ["Si", 0.25, 0.75, 0.2557], ["Si", 0.5, 0.0, 0.2557], ["Si", 0.75, 0.25, 0.2557], ["Si", 0.5, 0.5, 0.2557], ["Si", 0.75, 0.75, 0.2557], ["Si", 0.125, 0.375, 0.2131], ["Si", 0.375, 0.125, 0.2131], ["Si", 0.125, 0.875, 0.2131], ["Si", 0.375, 0.625, 0.2131], ["Si", 0.625, 0.375, 0.2131], ["Si", 0.875, 0.125, 0.2131], ["Si", 0.625, 0.875, 0.2131], ["Si", 0.875, 0.625, 0.2131], ["Si", 0.0, 0.25, 0.1705], ["Si", 0.25, 0.0, 0.1705], ["Si", 0.0, 0.75, 0.1705], ["Si", 0.25, 0.5, 0.1705], ["Si", 0.5, 0.25, 0.1705], ["Si", 0.75, 0.0, 0.1705], ["Si", 0.5, 0.75, 0.1705], ["Si", 0.75, 0.5, 0.1705], ["Si", 0.125, 0.125, 0.1279], ["Si", 0.375, 0.375, 0.1279], ["Si", 0.125, 0.625, 0.1279], ["Si", 0.375, 0.875, 0.1279], ["Si", 0.625, 0.125, 0.1279], ["Si", 0.875, 0.375, 0.1279], ["Si", 0.625, 0.625, 0.1279], ["Si", 0.875, 0.875, 0.1279], ["Si", 0.0033, 0.9991, 0.0859], ["Si", 0.2481, 0.2485, 0.0858], ["Si", 0.9967, 0.5083, 0.0845], ["Si", 0.2554, 0.74, 0.0847], ["Si", 0.5008, 0.0014, 0.0839], ["Si", 0.7488, 0.2483, 0.0846], ["Si", 0.5007, 0.5006, 0.0833], ["Si", 0.749, 0.7501, 0.0825], ["Si", 0.1281, 0.3831, 0.0453], ["Si", 0.365, 0.1194, 0.0421], ["Si", 0.1249, 0.8644, 0.0462], ["Si", 0.3783, 0.6213, 0.0361], ["Si", 0.6197, 0.3687, 0.0411], ["Si", 0.8845, 0.1287, 0.0427], ["Si", 0.6256, 0.8796, 0.0384], ["Si", 0.8735, 0.6274, 0.037], ["Si", 0.99, 0.2822, 0.0024], ["Si", 0.2563, 0.969, 0.0021], ["Si", 0.9916, 0.7755, 0.9968], ["Si", 0.2671, 0.4684, 0.9965], ["Si", 0.4723, 0.2562, 0.9996], ["Si", 0.784, 0.9875, 0.9993], ["Si", 0.4808, 0.7739, 0.9943], ["Si", 0.7646, 0.4724, 0.9987], ["Y", 0.3174, 0.5853, 0.5148], ["O", 0.4902, 0.9846, 0.8023], ["Y", 0.0978, 0.648, 0.6034], ["O", 0.2188, 0.1197, 0.5569], ["Y", 0.8127, 0.731, 0.6658], ["O", 0.1827, 0.4598, 0.5437], ["O", 0.3757, 0.4637, 0.6951], ["Ga", 0.4137, 0.7572, 0.5843], ["O", 0.2364, 0.7141, 0.877], ["O", 0.7561, 0.1129, 0.7429], ["O", 0.315, 0.8619, 0.7039], ["O", 0.873, 0.3688, 0.9871], ["Y", 0.6556, 0.0913, 0.8083], ["Y", 0.5012, 0.4129, 0.8347], ["Y", 0.1122, 0.8481, 0.6894], ["Y", 0.8203, 0.911, 0.7441], ["Y", 0.2058, 0.9019, 0.9024], ["O", 0.8696, 0.2223, 0.8962], ["Y", 0.9311, 0.6099, 0.7659], ["O", 0.4058, 0.9322, 0.8895], ["O", 0.0152, 0.9307, 0.5453], ["O", 0.6024, 0.1102, 0.8757], ["Y", 0.9725, 0.0803, 0.9284], ["O", 0.216, 0.7281, 0.4738], ["O", 0.8951, 0.8904, 0.9842], ["O", 0.027, 0.5611, 0.4642], ["O", 0.8135, 0.1342, 0.603], ["Y", 0.3796, 0.1091, 0.8514], ["O", 0.0008, 0.2415, 0.8152], ["O", 0.8512, 0.3162, 0.6913], ["O", 0.7849, 0.741, 0.7906], ["O", 0.4802, 0.7013, 0.634], ["Y", 0.9, 0.2607, 0.7566], ["O", 0.388, 0.9161, 0.6031], ["Y", 0.898, 0.3884, 0.855], ["O", 0.0619, 0.2396, 0.9601], ["O", 0.5317, 0.1884, 0.9597], ["O", 0.2509, 0.1644, 0.8013], ["Y", 0.039, 0.4481, 0.6822], ["O", 0.3695, 0.8778, 0.9835], ["Ga", 0.7349, 0.4404, 0.6928], ["O", 0.8831, 0.3849, 0.4431], ["O", 0.8434, 0.9526, 0.6723], ["Y", 0.4893, 0.8738, 0.6705], ["O", 0.13, 0.3152, 0.6445], ["O", 0.4673, 0.4661, 0.4755], ["O", 0.4139, 0.384, 0.5981], ["O", 0.0873, 0.3018, 0.7321], ["O", 0.6836, 0.4099, 0.8731], ["O", 0.9847, 0.959, 0.4636], ["Y", 0.5082, 0.1971, 0.6173], ["Y", 0.4947, 0.5003, 0.6441], ["O", 0.009, 0.9357, 0.8807], ["Y", 0.0777, 0.0938, 0.5112], ["O", 0.8606, 0.9854, 0.8085], ["O", 0.3217, 0.1582, 0.6312], ["O", 0.6203, 0.4917, 0.7326], ["Ga", 0.2591, 0.0237, 0.6025], ["Y", 0.2893, 0.5985, 0.7335], ["O", 0.9686, 0.2507, 0.5275], ["O", 0.1185, 0.5415, 0.7634], ["O", 0.7035, 0.5034, 0.9541], ["O", 0.0581, 0.7374, 0.9534], ["Y", 0.9425, 0.9706, 0.608], ["Y", 0.8604, 0.822, 0.8509], ["Y", 0.6067, 0.6654, 0.7664], ["O", 0.7791, 0.4599, 0.548], ["O", 0.9827, 0.6452, 0.5447], ["Y", 0.0954, 0.6029, 0.9033], ["O", 0.2411, 0.9248, 0.8242], ["Y", 0.2318, 0.3085, 0.5887], ["O", 0.8656, 0.5615, 0.7039], ["Y", 0.2128, 0.3054, 0.9129], ["Y", 0.9935, 0.4563, 0.5221], ["O", 0.4959, 0.6831, 0.5391], ["Y", 0.7727, 0.2449, 0.5477], ["Y", 0.676, 0.616, 0.8975], ["O", 0.7999, 0.7501, 0.4764], ["O", 0.4143, 0.7199, 0.7714], ["Y", 0.3167, 0.9942, 0.7598], ["O", 0.5201, 0.0646, 0.4657], ["O", 0.2997, 0.2563, 0.4709], ["O", 0.361, 0.1576, 0.721], ["O", 0.1545, 0.6282, 0.6743], ["O", 0.5951, 0.3103, 0.6692], ["O", 0.17, 0.0019, 0.9622], ["O", 0.1178, 0.0131, 0.7355], ["Y", 0.3932, 0.7804, 0.8371], ["O", 0.9653, 0.4983, 0.6164], ["O", 0.9862, 0.786, 0.6333], ["Y", 0.5835, 0.9469, 0.9205], ["O", 0.1799, 0.1176, 0.8855], ["O", 0.6576, 0.7932, 0.7114], ["O", 0.2002, 0.4925, 0.9514], ["O", 0.5433, 0.6206, 0.8421], ["O", 0.3734, 0.8824, 0.4412], ["O", 0.5739, 0.215, 0.5518], ["Y", 0.1758, 0.3539, 0.7956], ["Y", 0.4733, 0.3211, 0.7335], ["O", 0.5603, 0.26, 0.7955], ["O", 0.3782, 0.3064, 0.8742], ["O", 0.2643, 0.6952, 0.5689], ["O", 0.7032, 0.5287, 0.6433], ["O", 0.7104, 0.2521, 0.4765], ["O", 0.7549, 0.0492, 0.9529], ["O", 0.8608, 0.4322, 0.7891], ["O", 0.1041, 0.4206, 0.8693], ["O", 0.5465, 0.7467, 0.9496], ["O", 0.6301, 0.6205, 0.4472], ["Ga", 0.8131, 0.541, 0.5988], ["O", 0.3628, 0.4361, 0.7817], ["Y", 0.6888, 0.6521, 0.528], ["Y", 0.6825, 0.2521, 0.9171], ["Y", 0.1866, 0.1669, 0.6886], ["O", 0.758, 0.702, 0.5887], ["O", 0.1252, 0.1247, 0.4387], ["Y", 0.0075, 0.7752, 0.4964], ["Y", 0.5003, 0.2447, 0.4905], ["Y", 0.0781, 0.0565, 0.822], ["O", 0.1244, 0.0038, 0.639], ["Y", 0.7483, 0.135, 0.6714], ["O", 0.8952, 0.6153, 0.8734], ["O", 0.9567, 0.7794, 0.7258], ["O", 0.6973, 0.823, 0.8852], ["O", 0.5791, 0.0441, 0.6552], ["O", 0.363, 0.3542, 0.9821]]}, "definitions": "The barrier for holes is the channel's valence edge less the insulator's, and that for electrons is the insulator's conduction edge less the channel's. By our own rule, the glass's valence edge passes over one filled level for every 20 anions, which in oxides usually puts it 0.2 to 0.7 eV under the highest, and with nitrogen can put it further. Its conduction edge passes over up to as many empty levels that are spread over fewer than ten atoms.", "run_times": ["r²SCAN and HSE06 on the channel's crystal in our DFT code (8 atoms): 26 s on 16 vCPUs (Intel Xeon).", "melt, quench and vibrations of the glass with PET-MAD, 6 runs (100 atoms): 735 to 2,559 s each on 4 vCPUs (AMD EPYC, Intel Xeon).", "r²SCAN relaxation of the glass in our DFT code, 6 runs (100 atoms): 115 to 402 s each on 16 vCPUs (AMD EPYC, Intel Xeon).", "levels of the glass in our DFT code, once with HSE06 and twice with dielectric-dependent PBE0, 6 runs (100 atoms): 218 to 368 s each on 16 vCPUs (AMD EPYC).", "melt and quench of the insulator on the channel with PET-MAD, 10 runs (214 atoms): 876 to 2,015 s each on 16 vCPUs (AMD EPYC).", "r²SCAN relaxation of the stack in our DFT code, 10 runs (214 atoms): 129 to 292 s each on 16 vCPUs (AMD EPYC, Intel Xeon)."]}